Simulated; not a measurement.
{"formula": "Na2HfSnSe4", "space_group": "P2/m", "property": "band gap", "method": {"name": "HSE06, without phonons or spin–orbit coupling, but for the values that name the coupling", "program": "dft", "known_error": "In our tests on 27 semiconductors to which it gave under 1 eV, HSE06 missed the measured gap by 0.2 eV on average."}, "notes": ["The change that spin–orbit coupling makes to the gap is from HSE06 made self-consistent with it.", "Coordinates of k are in the reciprocal axes of the conventional cell."], "caution": "The crystal's structure or ground state is in some doubt; see the notes after the results.", "structure": {"cell": {"a": 7.117, "b": 3.995, "c": 7.219, "beta": 108.12}, "sites": [["Na", "1a", 0, 0, 0], ["Na", "1f", 0, 0.5, 0.5], ["Hf", "1e", 0.5, 0.5, 0], ["Sn", "1g", 0.5, 0, 0.5], ["Se", "2m", 0.2786, 0, 0.7786], ["Se", "2n", 0.2704, 0.5, 0.229]], "relaxed_in": "r²SCAN+rVV10", "starting_structure": "a calculated one from the Alexandria database"}, "values": {"band_gap_eV": 0.33, "gap_type": "indirect", "valence_top_at": "zone-boundary point k = (0, 0, 0.5)", "conduction_bottom_at": "Γ", "least_direct_gap_eV": 0.52, "least_direct_gap_at": "zone-boundary point k = (0, 0, 0.5)", "band_gap_with_spin_orbit_eV": 0.33, "least_direct_gap_with_spin_orbit_eV": 0.51}, "ground_state": {"method": "r²SCAN+rVV10", "program": "dft", "energy_above_hull_meV_per_atom": 46, "band_gap_eV": 0.0, "band_gap_with_spin_orbit_eV": 0.0, "magnetic_order": "none"}, "notes_on_the_results": {"notes": ["The remaining notes are on the crystal's structure and ground state.", "The ground state's bands, in r²SCAN+rVV10, touch or overlap only slightly, and that functional can close a real gap."]}, "run_times": {"this_property": ["HSE06 single point with band energies, 4 runs (8 atoms): from 15 s (48 k-points, bands at 4 k-points) to 37 s (80 k-points, bands at 4 k-points) on 16 vCPUs (Intel Xeon), summing to 1.7 min.", "HSE06+SOC single point (8 atoms, 48 k-points): 2.6 min on 16 vCPUs (Intel Xeon).", "HSE06+SOC single point with band energies (8 atoms, 48 k-points, bands at 5 k-points): 3.8 min on 16 vCPUs (Intel Xeon).", "Together these used 2.2 vCPU-hours."]}}